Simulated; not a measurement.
{"formula": "Mn3Fe3Ga2", "space_group": "Pmmm", "property": "surface energy and work function", "of": {"face": "(0 0 1)", "terminations": ["MnGa, with 2 Fe at 1.95 Å beneath it as cut", "MnFe, with MnGa at 1.99 Å beneath it as cut"]}, "method": {"name": "r²SCAN on a slab", "program": "dft", "known_error": "In our r²SCAN tests on four faces of Fe and Ni, work functions were 0.25 to 1.0 eV too low, and Fe's mean surface energy matched measurement; other magnets' are untested."}, "notes": ["The slab was started in the crystal's magnetic order, and no other was tried at the face.", "The surface stress is rough: in our test on one face of a metal, it went from 0.8 to 1.9 N/m with the mesh and the thickness.", "The moments are sizes, for each element's outermost atoms, however deep those lie. Each is within a sphere whose radius is about 0.4 of its atom's shortest bond, so a change in that bond at the face changes the value by that alone.", "The cut breaks 15.0 Fe–Ga (2.67 Å), 15.0 Mn–Fe (2.69 Å), 15.0 Mn–Ga (2.68 Å) and 15.0 Mn–Mn (2.73 Å) bonds per nm², for the two new faces together.", "The slab's two sides differ, so its energy and stress are their means, and any pair of numbers is in the order of the terminations.", "The slab is bare and stoichiometric. A learned potential (PET-OMat) chose its cut and starting positions, from which r²SCAN relaxed it, with its middle held. A reconstruction may have been missed, and no other thickness was tried.", "The remaining notes are on the crystal's structure and ground state.", "r²SCAN puts the magnetic metals Cr, Fe and Co too low in energy beside many of their compounds, so one that has been made can seem unstable, most of all where that element is among its competing phases.", "r²SCAN can give a metal moments that are too large, or that the real one lacks, and can choose the wrong order.", "r²SCAN's large moments on Mn made several metals' volumes over 5% too large in our tests."], "caution": "The crystal's structure or ground state is in some doubt; see the notes after the results.", "structure": {"cell": {"a": 3.623, "b": 3.679, "c": 7.839}, "sites": [["Mn", "1a", 0, 0, 0], ["Mn", "2r", 0, 0.5, 0.2541], ["Fe", "1c", 0, 0, 0.5], ["Fe", "1f", 0.5, 0.5, 0], ["Fe", "1h", 0.5, 0.5, 0.5], ["Ga", "2s", 0.5, 0, 0.2519]], "relaxed_in": "r²SCAN", "starting_structure": "a calculated one from the Alexandria database", "slab": {"atoms": 16, "thickness_A": 15.7, "surface_cell": {"a": 3.62, "b": 3.68, "gamma": 90.0}}}, "values": {"mean_surface_energy_J_per_m2": 1.92, "work_function_eV": [4.5, 4.52], "mean_tensile_surface_stress_averaged_over_directions_N_per_m": 1.1, "outer_atoms_move_out_from_slab_middle_A": [{"Ga": -0.08, "Mn": 0.14}, {"Mn": 0.07, "Fe": -0.08}], "moment_within_spheres_of_topmost_atoms_μB": [{"Mn": 3.8, "Fe": 2.75}, {"Mn": 3.87, "Fe": 2.92}], "their_moment_within_spheres_in_the_crystal_μB": [{"Mn": 3.38, "Fe": 2.75}, {"Mn": 3.41, "Fe": 2.68}]}, "ground_state": {"method": "r²SCAN", "program": "dft", "energy_above_hull_meV_per_atom": 35, "magnetic_order": "antiferromagnetic"}, "notes_on_the_results": {"notes": ["Another cut of this face gives 1.86 J/m², as the mean of its two sides.", "The remaining notes are on the crystal's structure and ground state.", "In its magnetic order, a distortion shifts atoms by up to 0.02 Å, which is averaged out in the structure that is given."]}, "run_times": {"this_property": ["The learned potential PET-OMat, first guess at the structure, which DFT may not use (16 atoms): 8 s on 4 vCPUs (AMD EPYC).", "The learned potential PET-OMat, screening and relaxations of candidate slabs, 3 runs (at most 96 atoms): from 35 s (1 face) to 2.0 min (12 faces) on 16 vCPUs (AMD EPYC), summing to 3.2 min.", "r²SCAN relaxation in a fixed cell, 4 runs (spin-polarised, cell with vacuum, 5 steps): from 38 s (16 atoms, 100 k-points) to 5.4 min (80 atoms, 14 k-points) on 16 vCPUs, summing to 9.2 min.", "r²SCAN single point, 7 runs (spin-polarised): from 53 s (16 atoms, 1,125 k-points) to 9.5 min (80 atoms, 33 k-points, cell with vacuum) on 16 vCPUs (Intel Xeon), summing to 25 min.", "Together these used 10 vCPU-hours.", "These runs were for 4 cuts of its faces together."]}}